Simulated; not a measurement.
{"formula": "Sr3MnSn2O9", "space_group": "P-3m1", "property": "magnetic ordering temperature, exchange couplings and magnons", "method": {"name": "r²SCAN+U (U = 1.7 eV on Mn) fit to collinear orders' energies, with a classical Monte Carlo", "program": "The DFT code and UppASD 6.0.2", "known_error": "On oxides and fluorides with a U it was mostly too low, and came within a quarter of the measured ordering temperature for 7 of 9 in our first test but only 1 of 11 in a second, where it gave 0.1 to 2 times the measured one, and it was far too high for a ferromagnetic iodide."}, "notes": ["These values belong to the calculated collinear order, which may well not be the real one, and another order would have others.", "The couplings are from the energies of collinear orders, with the relaxed crystal held. 6 runs were made, in cells of up to 30 atoms. The k-meshes have 24 to 36 points.", "They are fitted to E = −Σ J e·e over pairs of unit vectors, so a positive J favours parallel spins. There are 3 couplings, out to 8.9 Å, which take in those of longer bonds. They have as many terms as there are energies, so nothing tests the fit.", "The model leaves out anisotropy, which can hold a collinear order against a small gain.", "The Curie–Weiss temperature is much rougher than an ordering temperature, and can have the wrong sign where couplings compete.", "A coupling's neighbours are the number of such pairs that an atom of its first site has, on average.", "With the same couplings, quantum spins S would have mean-field and Curie–Weiss temperatures (S + 1)/S times as large as these classical ones.", "With a U the couplings and magnons may still be too strong. Classical spins order too low, which can hide that in the temperature.", "The values leave out spin–orbit coupling.", "The remaining notes are on the crystal's structure and ground state.", "In our tests on oxides, the gap in r²SCAN with a U missed measured ones by 0.5 eV on average, and was about as often too wide as too narrow.", "r²SCAN+U can choose the wrong magnetic order, or give one to a crystal that really has none."], "caution": "Some of these results are doubtful; see the notes after them.", "structure": {"cell": {"a": 5.617, "c": 6.883}, "sites": [["Sr", "1a", 0, 0, 0], ["Sr", "2d", "1/3", "2/3", 0.3381], ["Mn", "1b", 0, 0, 0.5], ["Sn", "2d", "1/3", "2/3", 0.8263], ["O", "3e", 0.5, 0, 0], ["O", "6i", 0.1606, 0.8394, 0.6588]], "relaxed_in": "r²SCAN+U (U = 1.7 eV on Mn)", "starting_structure": "a calculated one from the Alexandria database"}, "values": {"neel_temperature_K": null, "mean_field_temperature_K": null, "curie_weiss_temperature_K": -24, "model_keeps_the_order": false, "magnon_bandwidth_meV": null, "mean_spins_with_what_they_induce_μB": {"Mn": 3.0}, "chief_couplings": [{"pair": "Mn–Mn", "distance_Å": 5.62, "neighbours": 6, "spins": "67% opposed", "J_meV": -1.06}, {"pair": "Mn–Mn", "distance_Å": 6.88, "neighbours": 2, "spins": "parallel", "J_meV": 0.13}, {"pair": "Mn–Mn", "distance_Å": 8.88, "neighbours": 12, "spins": "67% opposed", "J_meV": -0.01}]}, "ground_state": {"method": "r²SCAN+U", "program": "dft", "energy_above_hull_meV_per_atom": 42, "magnetic_order": "antiferromagnetic"}, "notes_on_the_results": {"notes": ["All of one atom's couplings add up to: Mn +2.41 meV. In such a sum each counts as positive where it favours this order. In the model, parallel spins lie 4.3 meV per spin above this order, with the structure held.", "Cooled in UppASD, the model ends in a spiral or canted state, 0.54 meV per spin below this order. That gain is 30.8% of the cooled state's energy. In that state the Mn–Mn pairs at 5.62 Å that are parallel in this order have a mean cosine of −0.50, and the Mn–Mn pairs at 5.62 Å that are opposed in this order have a mean cosine of −0.50.", "In a classical Monte Carlo (UppASD) the cooled state orders at 6.3 K, against 13 K in mean field. Since that state isn't the collinear order that was calculated, neither of its temperatures is given as a value."]}, "run_times": {"this_property": ["r²SCAN+U single point, 4 runs (30 atoms, spin-polarised): from 10 s (36 k-points) to 12 s (24 k-points) on 16 vCPUs (AMD EPYC), summing to 45 s.", "r²SCAN+U single point, 2 runs (30 atoms, 36 k-points, spin-polarised): 20 to 22 s each on 4 vCPUs (AMD EPYC).", "UppASD, classical Heisenberg Monte Carlo temperature scan with the model's ground state (2 spins and 20 couplings per cell, supercells of some thousands of spins): 38 s on 16 vCPUs (AMD EPYC).", "Together these used 25 vCPU-minutes."]}}